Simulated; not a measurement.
{"formula": "IO3", "space_group": "P-1", "property": "orbital make-up of the electronic states", "method": {"name": "r²SCAN+rVV10, with Löwdin's projections of the states", "program": "our DFT code", "known_error": "In our tests on 61 crystals, our DFT code and VASP agreed within 0.05 eV on a centre and 1 point on a share nine times in ten, but another choice of orbitals often changes a share by 10 to 60% of itself, and typically moves a centre by 0.1 eV, or by 0.3 for an early metal's d and 0.7 for a metal's p."}, "notes": ["Our DFT code projects the states on free atoms' orbitals, made orthogonal by Löwdin's method, and our own script averages over energy, so counts and shares are approximate.", "A shell's centre is the mean energy of the middle 80% of its filled states, over all its element's atoms, and its marks are the means around their 10% and 90% points. Its count includes its share of the bonds, so a formally empty shell has one too.", "What a shell has below the lowest energy that is counted, as in the 2s bands of N, O and F, is left out, so its count can be short.", "Energies are from the valence-band top, and states are counted down to −12 eV. A shell may have gaps between its marks, so its centre is a mean and needn't be a level. Weight in a distant band can pull a mark far out, and the centre too.", "The shares of the highest filled and the lowest empty state are means over any states that are degenerate with them. Those within 0.3 eV can differ, since a flatter band nearby can outweigh that state.", "The rest of the states lies in shells that aren't named, such as most elements' outer s, or in no orbital, as between the atoms.", "These states are calculated without spin–orbit coupling, which would split I 5p.", "The remaining notes are on the crystal's structure and ground state.", "The gap in r²SCAN+rVV10 is typically 20 to 30% too narrow, by our tests."], "values": {"filled_shells": {"I 5p": {"electrons_per_atom": 1.8, "centre_eV": -5.44, "lower_mark_eV": -8.5, "upper_mark_eV": -2.0}, "O 2p": {"electrons_per_atom": 4.8, "centre_eV": -2.15, "lower_mark_eV": -6.2, "upper_mark_eV": -0.3}}, "shares_within_0.3_eV_of_the_valence_band_top_percent": {"O 2p": 94, "I 5p": 2, "the rest": 4}, "shares_within_0.3_eV_of_the_conduction_band_bottom_percent": {"O 2p": 52, "I 5p": 14, "the rest": 33}, "shares_of_the_highest_filled_state_percent": {"O 2p": 91, "I 5p": 4, "the rest": 5}, "shares_of_the_lowest_empty_state_percent": {"O 2p": 52, "I 5p": 15, "the rest": 34}}, "structure": {"cell": {"a": 4.98, "b": 6.718, "c": 6.768, "alpha": 97.29, "beta": 96.67, "gamma": 104.88}, "sites": [["I", "2i", 0.0033, 0.1704, 0.1711], ["I", "2i", 0.2065, 0.3431, 0.7214], ["O", "2i", 0.1529, 0.6947, 0.3541], ["O", "2i", 0.2049, 0.0445, 0.6996], ["O", "2i", 0.2123, 0.366, 0.0195], ["O", "2i", 0.2238, 0.9817, 0.0853], ["O", "2i", 0.2569, 0.6869, 0.7997], ["O", "2i", 0.2658, 0.2901, 0.3931]], "relaxed_in": "r²SCAN+rVV10", "starting_structure": "a calculated one from the Materials Project"}, "ground_state": {"method": "r²SCAN+rVV10", "program": "our DFT code", "energy_above_hull_meV_per_atom": 113, "magnetic_order": "none"}, "run_times": {"this_property": ["Our DFT code, r²SCAN+rVV10 single point with density of states (16 atoms, 96 k-points, 972-point k-mesh for the density of states): 55 s on 16 vCPUs (AMD EPYC)."]}}